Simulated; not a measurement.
{"material": "amorphous SiO₂/largely crystalline HfO₂ with an oxide layer of 50% Dy and 50% Pr", "family": "dipole layers between amorphous silica and largely crystalline hafnia", "design": {"dopant": "Pr", "codopant": "Dy", "share": 50}, "added_cations_1e14_per_cm2": {"Dy": 3.63, "Pr": 3.63}, "method": "Learned potentials made this structure. NEP89 quenched the two films, and PET-MAD relaxed them, and then, with every mass set to 25 u, melted the middle of the stack at 5000 K, held it at 3200 K for 4.5 ps, cooled it to 1400 K in 9 ps and then to 100 K, and relaxed it. r²SCAN in our DFT code at 500 eV (PAW, Γ point, dipole correction) then relaxed it for up to 12 steps, towards 0.12 eV/Å. Atoms tagged 0 stayed where the potentials put them, and those tagged 2 moved as one body. The undoped stacks' and crystalline oxides' values were calculated beforehand in our DFT code, with the same PAW files. A threshold shift is the vacuum step of a blank, which is the same stack with a layer of HfO₂, less this stack's. The learned potential is poor for open 4f shells, so it melted Y in place of Dy, and only the DFT relaxation tells the two apart. There Dy is trivalent, with its 4f electrons held in the core, so their levels are left out of the gap. The learned potential is poor for open 4f shells, so it melted La in place of Pr, and only the DFT relaxation tells the two apart. There Pr is trivalent, with its 4f electrons held in the core, so their levels are left out of the gap.", "check_against_measurements": "This method missed its check: for six elements, differences between mean shifts were 0.32 V off, where 0.25 was allowed and predicting no change gives 0.44. That supports a large change's direction, and not its size. The other quantities are unchecked. Measured with Dy alone, in other stacks: about −0.25 V from a 1 nm cap, of which an unknown share reached the interface (Van Elshocht et al., Journal of Vacuum Science and Technology B 27, 209, 2009). No measured shift was compared for Pr.", "limits": "There is no silicon channel, gate metal or fixed charge, and the layer was put at the interface by hand. The potentials have no explicit long-range electrostatics. PET-MAD's energies favour large dipoles more than r²SCAN's do, so it probably exaggerates differences between layers. The slab's free faces can set its gap. The melt's height is fixed by an assumed volume for each oxide, which the added thickness mostly repeats.", "note": "This is one small glass. Its step scatters from glass to glass by 0.6 to 1.2 V, depending on the layer, so only the mean of many is a prediction. A state's shares are as our DFT code divides it among the atoms, and another division would give other shares.", "caution": "Some of these results are doubtful; see the notes after them.", "zero_of_the_shifts": "The blank only adds HfO₂ to HfO₂, which should shift nothing, yet its vacuum step lies 0.26 ± 0.05 V from that of the stack with no layer, for an unknown cause. So the zero of these shifts is unsure by about that much, and those from the blank were mostly more negative than the measured ones.", "threshold_shift_of_all_cells_V": {"mean": -0.549, "standard_error": 0.068, "cells": 128, "mean_from_the_stack_with_no_layer": -0.284}, "r2SCAN": {"vacuum_step_hafnia_less_silica_eV": -0.902, "slab_gap_eV": 3.917, "highest_filled_state_shares": {"Si": 0.0, "O": 0.94, "Hf": 0.06, "Dy": 0.0, "Pr": 0.0}, "lowest_empty_state_shares": {"Si": 0.0, "O": 0.48, "Hf": 0.51, "Dy": 0.0, "Pr": 0.0}, "threshold_shift_V": -0.258, "largest_force_left_eV_per_angstrom": 0.65, "dopants": {"Dy": {"effective_coordination_number": 5.88, "oxygen_bond_angstrom": 2.296, "share_of_its_oxygens_on_Si": 0.38, "share_of_its_oxygens_on_Hf": 0.79}, "Pr": {"effective_coordination_number": 5.69, "oxygen_bond_angstrom": 2.427, "share_of_its_oxygens_on_Si": 0.57, "share_of_its_oxygens_on_Hf": 0.57}}, "Si_O_Si_bridges": 40, "oxygens_on_one_Si": 16, "O_O_bonds": 0}, "structure_from_the_learned_potentials": {"cell_angstrom": [10.5, 10.5, 30.0], "elements": "Si Si O O Si O Si O Si Si O O O O O O Si O O Si O O Si O O O O O Si O O O O Si O O Si Si O O Si O Si Si O O Si Si O O O O O O Si O O O O O O O Si O O Si O Si Si O O Si O O O O O O Hf O Hf O O O Hf O O O O O O O Hf O O Hf O O O Hf O Hf Hf Hf Hf O Hf O Hf Hf O Hf O O O O O Hf O O Hf Hf O O Hf Hf O O O O O O O O O Hf Hf O O O Hf O Hf Hf O O Dy Pr O Dy Dy O O O O O Dy O Pr O Pr Pr O O", "tags": "01010000111000011101111001001111111001100001110001010110001110011110111022211112211121111122122211112122122121122121211221212111121112221121111211111111111111111111", "positions_angstrom": [[4.026, 0.804, 6.307], [8.719, 4.708, 10.391], [7.85, 9.579, 5.461], [4.608, 4.03, 12.921], [6.425, 9.243, 6.218], [7.815, 1.216, 8.675], [9.622, 6.257, 6.136], [5.628, 2.714, 8.954], [3.063, 4.46, 12.864], [2.917, 2.406, 10.947], [8.86, 2.005, 13.55], [0.784, 2.546, 5.616], [5.471, 4.987, 5.667], [0.204, 5.222, 5.436], [9.85, 6.064, 7.755], [3.494, 1.257, 15.207], [7.048, 2.256, 9.66], [1.884, 9.831, 9.596], [6.724, 6.075, 7.728], [6.616, 6.253, 9.314], [10.201, 4.461, 9.826], [3.633, 3.677, 10.308], [9.67, 2.797, 14.681], [9.876, 7.841, 5.789], [8.093, 5.905, 5.626], [1.658, 8.09, 11.451], [2.8, 4.302, 5.555], [1.184, 4.244, 7.629], [4.622, 1.66, 16.348], [7.098, 1.747, 11.177], [1.425, 6.222, 9.582], [2.107, 1.835, 9.675], [7.874, 3.63, 9.597], [4.738, 4.015, 9.221], [5.611, 5.159, 9.912], [3.598, 0.368, 7.84], [8.024, 10.09, 8.584], [6.42, 8.747, 10.841], [3.663, 2.159, 17.591], [4.524, 2.376, 6.151], [1.084, 0.961, 5.919], [5.212, 10.276, 5.834], [9.383, 9.387, 6.031], [9.62, 5.439, 13.041], [9.951, 4.393, 14.261], [0.913, 0.144, 12.059], [1.238, 4.073, 6.017], [2.177, 0.593, 8.629], [4.113, 4.438, 7.808], [5.982, 0.578, 13.263], [6.049, 7.687, 5.82], [8.602, 4.615, 12.034], [2.629, 0.649, 5.438], [7.601, 9.618, 10.108], [4.734, 0.083, 12.376], [6.734, 9.429, 7.821], [9.28, 9.691, 7.636], [1.032, 0.646, 7.507], [8.08, 6.149, 10.006], [0.599, 2.165, 15.055], [2.805, 5.724, 11.855], [10.432, 10.447, 5.338], [4.257, 4.004, 6.25], [3.834, 1.301, 11.711], [5.598, 2.743, 15.735], [1.554, 6.505, 11.209], [8.436, 9.202, 14.946], [0.467, 5.274, 8.649], [0.969, 9.471, 10.9], [7.097, 8.357, 12.284], [0.269, 5.971, 12.075], [6.55, 6.152, 6.134], [5.505, 9.869, 23.85], [7.971, 8.45, 22.508], [2.955, 9.992, 23.964], [9.361, 3.113, 19.59], [5.215, 0.141, 16.592], [0.274, 1.242, 22.019], [2.223, 6.96, 17.926], [10.478, 10.02, 24.007], [9.807, 1.446, 23.654], [2.237, 4.952, 18.617], [0.246, 8.236, 21.962], [3.596, 7.192, 19.53], [9.574, 4.783, 23.521], [8.938, 7.72, 17.44], [8.977, 6.642, 13.904], [1.642, 3.075, 20.29], [7.432, 1.6, 18.382], [0.217, 4.911, 21.763], [3.066, 6.65, 23.891], [7.995, 4.598, 22.337], [5.974, 1.666, 19.939], [0.57, 3.109, 23.8], [8.44, 6.475, 23.982], [6.726, 10.054, 22.281], [9.12, 9.333, 19.642], [6.553, 10.166, 20.239], [5.36, 5.244, 21.777], [2.745, 1.54, 19.416], [5.534, 1.393, 22.045], [4.822, 8.767, 19.782], [4.21, 8.332, 23.402], [1.9, 3.105, 22.275], [3.799, 9.595, 15.379], [2.723, 8.359, 21.988], [1.611, 10.055, 22.357], [7.778, 6.53, 20.578], [4.262, 1.146, 23.655], [0.29, 10.148, 18.984], [3.553, 8.2, 16.845], [9.632, 8.125, 23.559], [0.38, 6.535, 23.863], [5.396, 8.329, 21.677], [2.8, 4.897, 22.047], [9.585, 0.183, 17.245], [5.787, 1.836, 24.662], [7.773, 4.426, 20.103], [7.041, 6.351, 15.767], [8.657, 3.055, 24.363], [6.936, 6.424, 22.464], [0.44, 4.523, 19.447], [8.046, 0.965, 22.933], [0.145, 3.915, 17.434], [4.329, 5.033, 23.556], [5.32, 6.981, 16.702], [1.118, 8.76, 17.938], [3.676, 9.827, 13.339], [0.796, 6.552, 16.456], [3.486, 3.11, 23.725], [1.772, 10.317, 20.274], [0.642, 6.64, 19.632], [5.985, 8.039, 18.298], [5.558, 6.862, 23.838], [2.74, 1.241, 22.133], [1.693, 6.559, 22.293], [7.316, 7.808, 14.261], [9.021, 5.392, 18.681], [6.018, 4.388, 24.342], [4.25, 2.746, 20.094], [9.426, 2.223, 17.768], [0.914, 1.486, 18.361], [9.24, 7.343, 19.401], [6.847, 2.903, 23.423], [3.934, 5.673, 17.049], [7.105, 2.79, 21.06], [0.01, 8.752, 16.0], [2.277, 3.884, 16.33], [9.907, 9.335, 10.63], [1.91, 0.986, 13.714], [4.262, 4.923, 19.772], [2.159, 3.084, 12.247], [4.245, 0.13, 19.409], [1.758, 9.68, 15.132], [8.706, 3.026, 16.0], [5.141, 9.668, 11.113], [9.234, 5.572, 16.466], [6.206, 4.514, 18.997], [7.425, 9.895, 17.588], [2.434, 4.697, 14.303], [6.396, 2.849, 13.538], [8.687, 0.086, 12.141], [5.422, 8.232, 15.035], [5.961, 7.619, 9.824]]}, "structure_after_r2SCAN": {"cell_angstrom": [10.5, 10.5, 30.0], "elements": "Si Si O O Si O Si O Si Si O O O O O O Si O O Si O O Si O O O O O Si O O O O Si O O Si Si O O Si O Si Si O O Si Si O O O O O O Si O O O O O O O Si O O Si O Si Si O O Si O O O O O O Hf O Hf O O O Hf O O O O O O O Hf O O Hf O O O Hf O Hf Hf Hf Hf O Hf O Hf Hf O Hf O O O O O Hf O O Hf Hf O O Hf Hf O O O O O O O O O Hf Hf O O O Hf O Hf Hf O O Dy Pr O Dy Dy O O O O O Dy O Pr O Pr Pr O O", "tags": "01010000111000011101111001001111111001100001110001010110001110011110111022211112211121111122122211112122122121122121211221212111121112221121111211111111111111111111", "positions_angstrom": [[4.026, 0.804, 6.307], [8.695, 4.742, 10.322], [7.85, 9.579, 5.461], [4.662, 4.121, 12.731], [6.425, 9.243, 6.218], [7.815, 1.216, 8.675], [9.622, 6.257, 6.136], [5.628, 2.714, 8.954], [3.128, 4.572, 12.731], [2.865, 2.475, 10.895], [8.959, 2.117, 13.399], [0.784, 2.546, 5.616], [5.471, 4.987, 5.667], [0.204, 5.222, 5.436], [9.85, 6.064, 7.755], [3.632, 1.472, 14.914], [7.07, 2.295, 9.622], [1.948, 9.862, 9.63], [6.724, 6.075, 7.728], [6.591, 6.288, 9.303], [10.205, 4.479, 9.836], [3.605, 3.71, 10.24], [9.725, 2.966, 14.512], [9.876, 7.841, 5.789], [8.093, 5.905, 5.626], [1.56, 8.155, 11.421], [2.8, 4.302, 5.555], [1.184, 4.244, 7.629], [4.598, 1.992, 16.134], [7.139, 1.848, 11.152], [1.423, 6.272, 9.511], [2.056, 1.861, 9.645], [7.888, 3.674, 9.474], [4.755, 4.029, 9.209], [5.626, 5.166, 9.914], [3.598, 0.368, 7.84], [8.024, 10.09, 8.584], [6.312, 8.8, 10.774], [3.499, 2.497, 17.265], [4.524, 2.376, 6.151], [1.084, 0.961, 5.919], [5.212, 10.276, 5.834], [9.383, 9.387, 6.031], [9.576, 5.542, 12.908], [10.069, 4.544, 14.098], [0.807, 0.139, 12.084], [1.238, 4.073, 6.017], [2.177, 0.593, 8.629], [4.113, 4.438, 7.808], [5.946, 0.658, 13.188], [6.049, 7.687, 5.82], [8.548, 4.656, 11.966], [2.629, 0.649, 5.438], [7.552, 9.622, 10.107], [4.696, 0.148, 12.308], [6.734, 9.429, 7.821], [9.28, 9.691, 7.636], [1.032, 0.646, 7.507], [8.069, 6.2, 9.973], [0.647, 2.38, 14.976], [2.824, 5.832, 11.726], [10.432, 10.447, 5.338], [4.257, 4.004, 6.25], [3.732, 1.352, 11.693], [5.608, 3.073, 15.6], [1.541, 6.581, 11.126], [8.595, 9.412, 14.35], [0.467, 5.274, 8.649], [0.925, 9.541, 10.853], [6.887, 8.356, 12.234], [0.221, 6.066, 11.949], [6.55, 6.152, 6.134], [5.435, 10.398, 23.551], [7.9, 8.978, 22.208], [2.885, 10.521, 23.664], [9.177, 3.664, 19.343], [5.207, 0.517, 16.546], [0.2, 1.775, 21.721], [2.159, 7.364, 17.654], [10.408, 10.549, 23.707], [9.736, 1.974, 23.354], [2.091, 5.39, 18.376], [0.196, 8.773, 21.684], [3.428, 7.6, 19.384], [9.503, 5.312, 23.221], [8.79, 8.219, 17.078], [8.854, 6.686, 13.782], [1.555, 3.558, 20.008], [7.309, 2.107, 18.15], [0.164, 5.401, 21.484], [2.996, 7.179, 23.592], [7.924, 5.126, 22.037], [5.84, 2.085, 19.643], [0.5, 3.638, 23.501], [8.369, 7.004, 23.682], [6.656, 10.583, 21.981], [9.028, 9.791, 19.37], [6.494, 10.654, 19.95], [5.294, 5.774, 21.456], [2.625, 2.007, 19.159], [5.464, 1.922, 21.745], [4.63, 9.204, 19.53], [4.139, 8.861, 23.102], [1.829, 3.634, 21.975], [3.889, 9.843, 15.321], [2.652, 8.888, 21.688], [1.541, 10.584, 22.058], [7.792, 7.066, 20.313], [4.191, 1.674, 23.355], [0.198, 10.594, 18.698], [3.642, 8.572, 16.881], [9.562, 8.653, 23.259], [0.309, 7.064, 23.563], [5.314, 8.846, 21.387], [2.73, 5.426, 21.747], [9.487, 0.611, 17.001], [5.717, 2.365, 24.363], [7.562, 5.063, 19.711], [7.024, 6.506, 15.667], [8.587, 3.584, 24.063], [6.865, 6.953, 22.164], [0.3, 5.0, 19.223], [7.975, 1.494, 22.633], [0.006, 4.334, 17.188], [4.259, 5.562, 23.256], [5.45, 7.134, 16.799], [0.992, 9.147, 17.731], [3.693, 9.832, 13.277], [0.716, 6.987, 16.201], [3.416, 3.638, 23.426], [1.675, 10.791, 19.99], [0.519, 7.091, 19.4], [5.973, 8.477, 18.27], [5.488, 7.39, 23.539], [2.669, 1.77, 21.834], [1.623, 7.088, 21.994], [7.287, 8.002, 14.163], [8.922, 5.893, 18.347], [5.948, 4.917, 24.043], [4.174, 3.251, 19.671], [9.298, 2.654, 17.558], [0.797, 1.957, 18.128], [9.174, 7.822, 19.033], [6.777, 3.431, 23.123], [3.787, 6.054, 16.85], [6.812, 3.482, 20.632], [-0.056, 9.142, 15.739], [2.166, 4.22, 16.196], [9.898, 9.512, 10.413], [1.918, 1.149, 13.62], [4.109, 5.423, 19.501], [2.143, 3.213, 12.181], [4.147, 0.622, 19.235], [1.836, 9.985, 15.112], [8.649, 3.279, 15.723], [5.077, 9.792, 10.991], [9.206, 5.908, 16.131], [6.064, 5.632, 18.503], [7.328, 10.302, 17.498], [2.544, 4.908, 14.159], [6.441, 2.922, 13.417], [8.686, 0.141, 12.078], [5.603, 8.546, 15.209], [5.888, 7.648, 9.766]]}, "notes_on_the_results": {"known_limit": "Where our DFT code holds a lanthanide's 4f shell in the core, it uses pslibrary's PAW files with an added f projector. That projector was set by agreement with VASP, so a repeat in VASP isn't wholly independent. "}, "run_times": ["melt and quench of 2 cells with the learned potential PET-MAD, 64 runs (164 atoms): 3,172 to 6,674 s each on 4 vCPUs (AMD EPYC, Intel Xeon).", "r²SCAN relaxation in our DFT code, 128 runs (164 atoms): 151 to 1,107 s each on 16 vCPUs (AMD EPYC, Intel Xeon).", "HSE06 single point in our DFT code, 4 runs (164 atoms): 592 to 872 s each on 16 vCPUs (AMD EPYC, Intel Xeon)."]}